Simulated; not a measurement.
{"formula": "Zn3(AsO4)2", "space_group": "C2/c", "property": "band gap under pressure", "method": {"name": "r²SCAN, from cells of slightly less and more volume with the shape and atoms relaxed, at 0 K", "program": "dft", "known_error": "In our tests of r²SCAN on nine mostly stiff crystals without moments, the gap's dE/d ln V was on average 1.0 eV from the measured one and its dE/dP 7 meV per GPa, though a soft crystal's error per GPa can be many times that."}, "notes": ["The remaining notes are on the crystal's structure and ground state.", "The gap in r²SCAN is typically 20 to 30% too narrow, by our tests."], "caution": "Some of these results are doubtful; see the notes after them.", "values": {"gap_slope_with_pressure_meV_per_GPa": null, "gap_slope_with_log_volume_eV": null, "least_direct_gap_slope_with_log_volume_eV": null, "hydrostatic_bulk_modulus_GPa": 10.4}, "structure": {"cell": {"a": 8.408, "b": 5.918, "c": 14.674, "beta": 107.53}, "sites": [["Zn", "4e", 0, 0.2506, 0.25], ["Zn", "8f", 0.2552, 0.0646, 0.932], ["As", "8f", 0.1515, 0.0796, 0.6298], ["O", "8f", 0.0267, 0.0333, 0.3567], ["O", "8f", 0.1003, 0.319, 0.567], ["O", "8f", 0.2089, 0.3934, 0.2615], ["O", "8f", 0.2262, 0.1073, 0.0642]], "relaxed_in": "r²SCAN", "starting_structure": "a guess, made by putting other elements into another crystal's structure, and relaxing or resizing it with learned potentials"}, "ground_state": {"method": "r²SCAN", "program": "dft", "energy_above_hull_meV_per_atom": 0, "band_gap_eV": 3.15, "magnetic_order": "none"}, "notes_on_the_results": {"notes": ["With 2% less and more volume (steps of 0.02 in ln V), and the shape and atoms relaxed, the pressure changes by +0.16 and −0.25 GPa, which is a bulk modulus of 10.4 GPa. Each 1% of volume changes a by 0.11%, b by −0.23% and c by 1.08%, and the angles too.", "The r²SCAN gap changes by +8 meV when squeezed and by +5 meV when stretched. Those make no single slope. The squeezed side alone gives a dE/d ln V of −0.40 eV and the stretched side 0.27, and neither counts as a result.", "The least direct gap changes by +8 meV when squeezed and by +5 meV when stretched. Those make no single slope. The squeezed side alone gives a dE/d ln V of −0.40 eV and the stretched side 0.27, and neither counts as a result."]}, "run_times": {"this_property": ["r²SCAN relaxation in a fixed cell, 9 runs (26 atoms, 120 k-points): from 23 s (2 steps) to 76 s (5 steps) on 16 vCPUs (Intel Xeon), summing to 6.8 min.", "r²SCAN single point with band energies, 3 runs (26 atoms, bands at 39 k-points): from 11 s to 13 s (both of those: 24 k-points) on 16 vCPUs (Intel Xeon), summing to 36 s.", "Together these used 2.0 vCPU-hours."]}}